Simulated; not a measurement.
{"material": "amorphous C₅₃Si₄₇ at 2.406 g/cm³", "nominal_atomic_percent": {"C": 53.0, "Si": 47.0}, "how_its_cells_were_made": "Learned potentials (NEPs) cooled 6 melts of about 100 atoms (starting temperature 3300 to 3900 K) at 7.1 to 34 K/ps, at the stated density. Of several coolings of each, the amorphous one of lowest energy was annealed by the learned potential PET-MAD. The amorphous ones were 6 from the NEP fitted to PBEsol. VASP, in r²SCAN+rVV10 without spin, then relaxed each glass's atoms at 0 K. Springs hindered gas molecules from forming while it was hot. The density is an input. So fast a quench leaves far more dangling bonds than a real film has, and the composition may really crystallise or unmix.", "cells": 6, "density": {"method": "It's an input.", "g_per_cm3": 2.41}, "pressure": {"method": "The static pressure at that density, in r²SCAN+rVV10 by our DFT code.", "known_error": "It was within 1.5 GPa of VASP's in 19 films. It depends on the quench, and isn't a prediction of a deposited film's stress.", "caution": "Some of these results are doubtful; see the notes after them.", "gpa": -10.6, "notes_on_the_results": {"caution": ["At this density the quenched network is strongly stretched, so the values below aren't those of a film that is free of stress."]}}, "thermal_conductivity": {"method": "Calculated by the harmonic theory of Allen and Feldman, in r²SCAN+rVV10 without spin, by our plane-wave PAW DFT code. That relaxed each cell's atoms again at its volume, to 0.003 eV/Å, and found its force constants by perturbation theory, at 500 eV and the k-point (¼, ¼, ¼). They were interpolated to 4×4×4 wavevectors, with the long-ranged forces of the Born charges. Those forces are left out in cells 1, 2, 3 and 6, where the filled and empty levels at that k-point, which may be a defect's, lie within 0.5 eV, and the levels there are smeared by 0.05 eV. A mode's diffusivity sums its couplings to the others by the heat flux, and we gave that sum's delta function a Gaussian's standard deviation of 1.6 to 1.7 meV, which is four spacings of the lower half of the modes. The modes have Bose–Einstein statistics, and the structure is frozen at every temperature. Anharmonicity, the long free paths of sound waves, any electrons' heat and a film's interfaces are left out.", "known_error": "It failed its check, and can read far too low. For 17 films of silicon nitride, silicon and carbon at room temperature, it gave a median 0.7 of the measured value, and 0.4 to 1.0 for eight in ten. It told them apart no better than one constant does. Hydrogenated silicon came out at a third of the measured value, and a bulk diamond-like carbon at under a tenth. Three carbon films read 0.8 to 1.5 at room temperature, and 0.4 to 0.9 at 100 K.", "numerical_tests": "In tests on ten networks' cells, more k-points moved the value at 300 K by 1% or less, and the Born charges' forces by up to 3%. Twice the atoms raised silicon's by 11%. VASP's force constants, with our own sum, agreed within about 1% in one cell.", "cautions": ["Some of these results are doubtful; see the notes after them."], "at_300_k_w_per_m_k": 1.12, "its_standard_error_over_the_cells": 0.007, "by_cell_at_300_k_w_per_m_k": {"1": 1.11, "2": 1.13, "3": 1.11, "4": 1.12, "5": 1.15, "6": 1.1}, "thermal_diffusivity_at_300_k_mm2_per_s": 0.594, "by_temperature_w_per_m_k": {"100 K": 0.463, "150 K": 0.726, "200 K": 0.909, "250 K": 1.03, "300 K": 1.12, "400 K": 1.22, "500 K": 1.28, "600 K": 1.31}, "notes_on_the_results": {"cautions": ["In cells 4, 5 and 6, halving or doubling the Gaussian changes the value at 300 K by 10 to 12%.", "In every cell, halving or doubling the Gaussian changes the value at 100 K by 17 to 24%."]}}, "minimum_thermal_conductivity": {"method": "Cahill and Pohl's formula, for comparison, with the speeds of sound from Voigt's averages of VASP's r²SCAN+rVV10 elastic constants. For those a learned potential proposed how the ions follow a strain.", "known_error": "For 17 films, the value at 300 K was a median 0.75 of the measured one, and 0.55 to 1.5 for eight in ten. It told them apart no better than one constant does.", "longitudinal_and_transverse_speeds_km_per_s": [9.52, 6.14], "at_300_k_w_per_m_k": 1.5, "at_high_temperature_w_per_m_k": 2.1}, "thermodynamics": {"method": "Our harmonic sums over the same r²SCAN+rVV10 modes of our DFT code, at constant volume.", "known_error": "They weren't checked against measurements. They leave out anharmonicity, expansion, the glass transition and the configurational entropy.", "heat_capacity_j_per_g_k": {"100 K": 0.183, "150 K": 0.364, "200 K": 0.531, "250 K": 0.671, "300 K": 0.783, "400 K": 0.939, "500 K": 1.04, "600 K": 1.1}, "vibrational_entropy_at_300_k_j_per_k_and_mole_of_atoms": 11.3, "zero_point_energy_mev_per_atom": 98.0}, "vibrations": {"method": "Our sums over the same harmonic r²SCAN+rVV10 modes and Allen–Feldman diffusivities of our DFT code, with the cells pooled. A participation ratio is 1 where all atoms share a mode's energy equally.", "known_error": "They weren't checked against measurements. In four cells of various glasses, VASP's wavenumbers agreed within about 5 cm⁻¹ (root mean square). So small a cell describes the lowest band poorly, and overstates a localised mode's participation ratio.", "columns": ["per cent of the modes", "their mean diffusivity in mm²/s", "per cent of the conductivity at 300 K", "their mean participation ratio at Γ", "per cent of the infrared intensity at Γ, by the Born charges of cells 4 and 5"], "by_wavenumber_per_cm": {"0 to 100": [0.8, 4.132, 8.7, 0.1, 0.0], "100 to 200": [6.5, 1.296, 22.0, 0.35, 1.0], "200 to 300": [14.5, 0.755, 26.5, 0.42, 1.8], "300 to 400": [16.2, 0.647, 22.9, 0.42, 3.1], "400 to 500": [12.3, 0.485, 11.4, 0.42, 5.1], "500 to 600": [11.9, 0.223, 4.3, 0.33, 9.7], "600 to 700": [12.0, 0.136, 2.1, 0.22, 26.5], "700 to 800": [11.6, 0.125, 1.5, 0.18, 23.7], "800 to 900": [7.2, 0.077, 0.5, 0.1, 11.9], "900 to 1000": [4.0, 0.041, 0.1, 0.05, 8.5], "1000 to 1100": [1.2, 0.019, 0.0, 0.03, 5.4], "1100 to 1200": [0.4, 0.002, 0.0, 0.02, 0.7], "1200 to 1300": [0.2, 0.003, 0.0, 0.02, 0.7], "1300 to 1400": [0.4, 0.001, 0.0, 0.02, 0.0], "1400 to 1500": [0.4, 0.0, 0.0, 0.02, 0.3], "1500 to 1600": [0.1, 0.0, 0.0, 0.02, 0.0], "1600 to 1700": [0.1, 0.013, 0.0, 0.02, 1.6], "1700 to 1800": [0.1, 0.0, 0.0, 0.02, 0.0], "2000 to 2100": [0.2, 0.0, 0.0, 0.02, 0.0]}}, "notes_on_the_results": {"remarks": ["The cells that count have small voids, as 2% of their volume lies over 2.5 Å from any atom."]}, "run_times": ["r²SCAN+rVV10 relaxation, perturbation theory and Allen–Feldman sums in our DFT code, 4 runs (100 atoms): 477 to 594 s each on 16 vCPUs (AMD EPYC).", "r²SCAN+rVV10 relaxation, perturbation theory with a field and Allen–Feldman sums in our DFT code, 2 runs (100 atoms): 576 to 639 s each on 16 vCPUs (AMD EPYC)."]}